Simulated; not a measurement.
{"formula": "Ba3MgTa2O9", "space_group": "P-3m1", "property": "the gap's shift by zero-point motion and by warming, and its slope", "method": {"name": "the gap with temperature, starting from the crystal as relaxed in r²SCAN", "program": "VASP 6.6.1; our DFT code; the learned potential PET-OMAD; the learned potential PET-MAD", "settings": {"functional": "r2SCAN"}, "run_in": "r²SCAN", "by_quantity": ["band gap: r²SCAN's gap plus its shift to 300 K, by r²SCAN's harmonic phonons, and in part a learned potential's expansion of a structure that it relaxed and DFT didn't", "slope of the gap with temperature, zero-point shift of the gap: r²SCAN's harmonic phonons, and in part a learned potential's expansion of a structure that it relaxed and DFT didn't"], "in_general": "Second-order perturbation theory (Allen, Heine and Cardona, non-adiabatic) shifts the ground state's band edges by PBEsol's or r²SCAN's harmonic phonons, corrected for long polar waves. Thermal expansion comes from a learned potential, which relaxes the crystal itself, and its effect from the ground state's method. Anharmonicity, spin–orbit coupling and excitons are omitted. PBE's zero-point shifts mostly lie within 25% of measured ones (Miglio and others, 2020), and slopes are usually too gentle. A run that names no functional takes r²SCAN where the tool allows that for the crystal, and otherwise PBEsol. In our tests on 15 crystals, r²SCAN's zero-point shifts were 40% over measured ones at the median. PBEsol's shifts are ABINIT's or Quantum ESPRESSO 7.5's, with our own pseudopotentials. r²SCAN's are VASP's, from displaced supercells. Our scripts join the sums and work out α, the expansion, supercells' force constants and, outside ABINIT, the longest waves."}, "caution": "Some of these results are doubtful; see the notes after them.", "structure": {"cell": {"a": 5.781, "c": 7.102}, "sites": [["Ba", "1a", 0, 0, 0], ["Ba", "2d", "1/3", "2/3", 0.3363], ["Mg", "1b", 0, 0, 0.5], ["Ta", "2d", "1/3", "2/3", 0.823], ["O", "3e", 0.5, 0, 0], ["O", "6i", 0.1719, 0.8281, 0.6752]], "relaxed_in": "r²SCAN", "starting_structure": "a measured one from the Crystallography Open Database"}, "values": {"zero-point_shift_of_the_gap_with_r²SCAN's_phonons_in_meV": -459, "shift_of_the_gap_at_300_K_from_the_static_crystal's_with_r²SCAN's_phonons_in_meV": -533, "change_of_the_gap_with_temperature_near_300_K_with_r²SCAN's_phonons_in_meV/K": -0.508, "change_of_the_gap_with_temperature_near_300_K_at_a_fixed_lattice_with_r²SCAN's_phonons_in_meV/K": -0.466, "zero-point_shift_of_the_gap_at_a_fixed_lattice_with_r²SCAN's_phonons_in_meV": -452, "shift_of_the_gap_at_300_K_at_a_fixed_lattice_with_r²SCAN's_phonons_in_meV": -518, "band_gap_at_300_K_with_r²SCAN's_phonons_in_eV": 3.35, "Fröhlich_coupling_α_of_the_more_strongly_coupled_carrier_with_r²SCAN's_phonons": 3.9}, "notes_on_the_results": {"notes": ["The gap with temperature, by the non-adiabatic theory of Allen, Heine and Cardona in VASP, with r²SCAN's electrons and harmonic phonons in the ground state's own cell. Between the ground state's band edges this calculation has a gap of 3.86 eV.", "At a fixed lattice, zero-point motion moves the valence edge (at A) by +264 meV and the conduction edge (at Γ) by −188, and so the gap by −452. At 300 K these are +313, −205 and −518 meV.", "For comparison, the long-range field of polar phonons alone would bind a hole by 271 meV (α = 3.9, with ⟨√m⟩² = 1.9 electron masses), and an electron by 177 meV (α = 2.6, with ⟨√m⟩² = 0.83 electron masses). That is Fröhlich's αħω, with ε∞ = 4.3, ε₀ = 26.8 and a mean polar phonon of 69 meV. The Born charges and ε∞ are by perturbation theory in our DFT code, with r²SCAN.", "The phonons' mean energy is 39 meV. The atoms' root mean square displacements along one axis at 0 and 300 K are, in pm: O 5.7 and 8.0; Mg 5.0 and 7.1; Ba 3.5 and 7.4; Ta 2.6 and 5.2.", "The thermal expansion is by the quasi-harmonic approximation to first order, in the learned potential PET-OMAD, on a structure that the potential relaxed and DFT didn't. Put on the ground state's own cell, it changes the volume by +0.69% at 0 K and +1.31% at 300 K, by which temperature it has changed a by +0.45% and c by +0.40%. In r²SCAN that moves the gap by −7 and −15 meV, with a slope of −0.042 meV/K near 300 K. A second learned potential, PET-MAD, gives its own expansion, likewise of a structure that it relaxed, by which the gap in r²SCAN moves by −6 and −11 meV, with a slope of −0.030 meV/K. Such potentials' expansions are typically 10 to 20% off measurement, and they often err on which axis expands more.", "In all, the gap lies −459 meV from the static crystal's at 0 K, and −533 meV at 300 K. Near 300 K it changes by −0.508 meV/K: −0.466 by vibrations and −0.042 by expansion. With r²SCAN's static gap of 3.89 eV, that leaves 3.35 eV at 300 K.", "The phonons were calculated in one supercell, of 90 atoms and with one wave vector for its electrons, and interpolated to a mesh of 14×14×12, with a correction for longer polar waves. Halving that mesh moves the shifts at 0 and 300 K by 15 and 17 meV, and the slope by 0.04 meV/K. The sum's broadening, of 20 meV, makes the polar phonons' part of the slope a tenth or two too steep. Spin–orbit coupling is left out, which with Ta can change an edge and its shift."], "on_the_method": {"caveats": ["A second learned potential, PET-MAD, gives its own expansion, likewise of a structure that it relaxed, by which the gap in r²SCAN moves by −6 and −11 meV, with a slope of −0.030 meV/K. Such potentials' expansions are typically 10 to 20% off measurement, and they often err on which axis expands more."]}}, "run_times": {"this_calculation": ["Our DFT code, r²SCAN single point, 8 runs (15 atoms): from 4 s (4×4×4 k-mesh) to 10 s (243 k-points) on 4 vCPUs (AMD EPYC), summing to 71 s.", "Our DFT code, r²SCAN DFPT permittivity and Born charges with their ground state (15 atoms, 4×4×4 k-mesh, 4×4×4 k-mesh for the field's response in a reduced basis): 48 s on 16 vCPUs (AMD EPYC).", "The learned potential PET-OMAD, relaxation, and quasi-harmonic phonons in supercells (15-atom unit cell): 1.8 min on 4 vCPUs (AMD EPYC).", "Our DFT code, r²SCAN single point with band energies, 7 runs (15 atoms, 4×4×4 k-mesh, bands at 36 k-points): 9 to 11 s each on 4 vCPUs (AMD EPYC), summing to 71 s.", "The learned potential PET-MAD, relaxation, and quasi-harmonic phonons in supercells (15-atom unit cell): 4.7 min on 4 vCPUs (AMD EPYC)."]}}